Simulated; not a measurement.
{"material": "amorphous Si₄₆Li₂₅Al₂₁B₈ oxide", "family": "silicate glasses and oxynitrides", "design": {"base": "Si", "second": "Al", "second_percent": 21, "third": "Li", "third_percent": 25, "fourth": "B", "fourth_percent": 8, "nitrogen": 0}, "nominal_atomic_percent": {"Al": 8.47, "B": 3.23, "Li": 10.08, "O": 59.68, "Si": 18.55}, "method": "One cell of this glass, which learned potentials quenched from the melt and DFT then relaxed. One cell's values scatter about the glass's. Springs kept the hot anions from pairing. So fast a quench leaves more disorder than a real glass has, and the composition may really crystallise or unmix. VASP then calculated the cells in r²SCAN+rVV10 at one k-point, without spin. A cell counts as relaxed if no force is over 0.15 eV/Å. A learned potential proposes how the ions follow a strain or a field, and directions in which it slides are pinned. That can leave one cell's modulus a fifth too high. The moduli are Voigt's averages, an upper bound. Neighbours are counted within 1.32 times the cation's usual distance to its three nearest anions, and their means are over the cations. The mean bond length averages each kind of bond's median. The formation energy is from the elements' crystals and molecules, whose runs had their own cutoff and k-meshes, with no correction. The electrons' responses are plain r²SCAN's. The spectrum is of independent electrons on a finer mesh, with the empty bands raised by HSE06's shift. Tauc's line is fitted where α is 30,000 to 200,000 per cm, and no gap is given where it ends well below the cells' lowest transitions. The index is at 633 nm, from ε∞ in a finite field, with that spectrum's dispersion.", "check_against_measurements": {"summary": "Against measurements on dense films and bulk glasses of oxides and oxynitrides, this method's mean error, and its root-mean-square error in a change, were: density 1% low and 5% (45 cases); Young's modulus 18% low and 21% (29 cases); index 1% high and 3% (34 cases); dielectric constant κ 3% low and 37% (76 cases); Tauc gap 13% low and 23% (31 cases, and 1 with no value). Over amorphous materials of all sorts, they were 1% high and 2% for 50 bond lengths, and 1% high and 13% for 53 coordination numbers. No formation energy or thermal conductivity was compared.", "properties": {"density": {"bar": "met", "least_change_taken_as_resolved": "12%"}, "Young's modulus": {"bar": "missed, with an error in a change of 21% (23% among films), against a bar of 11% and 64% for predicting no change", "least_change_taken_as_resolved": "26%"}, "refractive index": {"bar": "missed, with an error in a change of 4.1% among films, against a bar of 3.5% and 19% for predicting no change", "least_change_taken_as_resolved": "7%"}, "dielectric constant κ": {"bar": "missed, with an error in a change of 37% (45% among films), against a bar of 15% and 90% for predicting no change", "least_change_taken_as_resolved": "57%"}, "Tauc gap": {"bar": "missed, with an error in a change of 23%, against a bar of 9% and 39% for predicting no change", "least_change_taken_as_resolved": "26%"}, "mean bond length": {"bar": "missed, with an error in a change of 2.7% among films, against a bar of 2% and 22% for predicting no change", "least_change_taken_as_resolved": "4%"}, "mean coordination number": {"bar": "missed, with an error in a change of 13% (15% among films), against a bar of 10% and 69% for predicting no change", "least_change_taken_as_resolved": "17%"}}}, "atoms_in_the_cell": {"Al": 8, "B": 4, "Li": 10, "O": 59, "Si": 18}, "density_g_per_cm3": 2.299, "youngs_modulus_gpa": 70.167, "mean_coordination": 3.775, "mean_bond_length_angstrom": 1.712, "formation_energy_ev_per_atom": -2.913, "static_dielectric_constant": 5.655, "refractive_index": 1.51, "tauc_gap_ev": 6.981, "bulk_modulus_gpa": 36.59, "shear_modulus_gpa": 29.722, "electronic_dielectric_constant": 2.255, "hse06_gap_between_levels_at_gamma_ev": 6.344, "failures": [], "structure_from_the_learned_potential": {"cubic_cell_side_angstrom": 10.87, "positions_angstrom": {"Al": [[8.759, 10.411, 7.355], [0.783, 9.102, 0.831], [6.841, 3.598, 9.18], [1.996, 1.358, 5.471], [0.982, 7.308, 4.953], [2.01, 9.932, 9.077], [6.469, 0.529, 5.22], [0.433, 5.572, 7.462]], "B": [[7.804, 7.664, 7.056], [10.013, 5.541, 3.379], [4.335, 2.558, 4.841], [7.774, 1.981, 7.268]], "Li": [[2.408, 3.385, 7.09], [6.266, 1.619, 2.834], [7.639, 7.167, 3.931], [9.195, 8.064, 1.098], [10.213, 8.299, 8.531], [9.786, 3.141, 9.01], [3.133, 6.699, 7.013], [8.581, 2.945, 0.6], [3.931, 2.532, 0.935], [3.24, 9.208, 5.218]], "O": [[9.896, 1.434, 10.772], [5.769, 6.266, 0.514], [6.8, 2.798, 7.617], [5.943, 9.238, 7.889], [10.268, 4.388, 6.723], [2.138, 8.731, 10.484], [10.474, 5.062, 2.166], [3.574, 10.256, 8.484], [0.782, 2.973, 9.795], [10.053, 9.604, 0.213], [1.779, 4.787, 8.344], [10.213, 6.395, 8.614], [5.431, 1.371, 1.239], [0.869, 2.322, 6.42], [7.733, 0.632, 3.993], [5.544, 9.954, 5.341], [3.563, 8.031, 1.678], [8.743, 5.147, 3.772], [7.799, 4.767, 1.235], [0.25, 7.498, 1.297], [1.24, 1.85, 1.296], [4.778, 8.772, 10.261], [1.975, 10.577, 5.999], [9.512, 2.495, 4.898], [1.429, 6.456, 6.387], [5.47, 4.522, 9.586], [0.904, 5.31, 10.821], [10.181, 0.885, 2.888], [8.281, 2.717, 2.618], [10.677, 6.398, 4.109], [9.137, 2.243, 7.46], [3.451, 2.283, 5.845], [4.422, 6.151, 3.393], [7.726, 6.532, 7.817], [7.743, 0.096, 0.586], [0.855, 9.255, 7.964], [8.296, 6.782, 10.441], [1.781, 1.351, 3.771], [7.491, 0.707, 6.705], [10.199, 0.002, 6.524], [0.186, 8.743, 5.397], [4.588, 4.309, 1.459], [7.768, 7.284, 2.063], [5.481, 1.847, 4.639], [4.001, 3.576, 3.956], [3.524, 6.392, 10.437], [8.701, 8.646, 7.308], [3.212, 3.913, 10.452], [7.181, 2.355, 10.364], [6.91, 7.786, 5.984], [4.181, 7.951, 6.324], [2.423, 7.796, 4.047], [1.319, 0.37, 9.962], [2.134, 5.884, 2.228], [6.363, 4.397, 3.445], [5.761, 0.274, 9.676], [8.791, 10.666, 9.044], [1.263, 10.202, 2.05], [8.428, 4.44, 9.265]], "Si": [[4.587, 5.118, 10.806], [5.559, 8.695, 6.375], [5.009, 9.866, 9.066], [1.774, 4.315, 9.891], [6.447, 1.015, 0.075], [7.812, 4.278, 2.778], [0.579, 9.86, 6.442], [3.138, 7.003, 2.866], [7.325, 6.347, 0.861], [8.688, 6.019, 9.034], [8.974, 1.596, 3.662], [0.662, 1.614, 10.676], [0.924, 0.811, 2.558], [0.74, 5.965, 1.409], [10.215, 2.84, 6.321], [4.812, 4.625, 3.028], [9.109, 10.832, 10.583], [3.584, 7.937, 0.06]]}}, "structure_relaxed_by_dft": {"cubic_cell_side_angstrom": 10.87, "positions_angstrom": {"Al": [[8.762, 10.417, 7.351], [0.781, 9.093, 0.836], [6.843, 3.603, 9.175], [1.995, 1.36, 5.479], [0.984, 7.309, 4.951], [2.005, 9.925, 9.075], [6.473, 0.526, 5.221], [0.429, 5.583, 7.461]], "B": [[7.8, 7.662, 7.056], [10.015, 5.537, 3.386], [4.334, 2.552, 4.836], [7.776, 1.987, 7.269]], "Li": [[2.41, 3.38, 7.105], [6.265, 1.579, 2.823], [7.573, 7.167, 3.959], [9.191, 8.066, 1.114], [10.197, 8.315, 8.558], [9.779, 3.098, 9.045], [3.135, 6.682, 7.038], [8.58, 2.985, 0.593], [3.916, 2.532, 0.925], [3.234, 9.21, 5.212]], "O": [[9.899, 1.441, 10.768], [5.759, 6.272, 0.518], [6.805, 2.812, 7.609], [5.942, 9.22, 7.887], [10.271, 4.4, 6.713], [2.136, 8.733, 10.486], [10.475, 5.052, 2.167], [3.572, 10.246, 8.489], [0.794, 2.974, 9.795], [10.058, 9.611, 0.216], [1.777, 4.794, 8.338], [10.213, 6.401, 8.619], [5.425, 1.379, 1.218], [0.87, 2.325, 6.425], [7.744, 0.634, 4.001], [5.551, 9.95, 5.345], [3.567, 8.03, 1.677], [8.743, 5.142, 3.779], [7.792, 4.77, 1.236], [0.249, 7.492, 1.3], [1.255, 1.844, 1.293], [4.784, 8.774, 10.266], [1.979, 10.58, 6.01], [9.516, 2.501, 4.898], [1.428, 6.471, 6.391], [5.48, 4.532, 9.585], [0.905, 5.313, 10.816], [10.191, 0.898, 2.881], [8.288, 2.719, 2.615], [10.69, 6.392, 4.108], [9.142, 2.246, 7.461], [3.456, 2.275, 5.85], [4.427, 6.154, 3.39], [7.724, 6.533, 7.826], [7.741, 0.095, 0.581], [0.847, 9.252, 7.963], [8.29, 6.786, 10.446], [1.789, 1.348, 3.779], [7.491, 0.709, 6.707], [10.198, 0.003, 6.515], [0.192, 8.75, 5.38], [4.582, 4.311, 1.458], [7.758, 7.283, 2.075], [5.478, 1.834, 4.626], [3.995, 3.578, 3.96], [3.523, 6.399, 10.426], [8.689, 8.656, 7.3], [3.217, 3.922, 10.447], [7.192, 2.351, 10.346], [6.906, 7.772, 5.977], [4.174, 7.941, 6.32], [2.421, 7.794, 4.044], [1.316, 0.371, 9.943], [2.14, 5.877, 2.222], [6.36, 4.394, 3.443], [5.776, 0.27, 9.657], [8.804, 10.672, 9.039], [1.265, 10.197, 2.05], [8.435, 4.437, 9.279]], "Si": [[4.584, 5.12, 10.803], [5.555, 8.684, 6.37], [5.013, 9.861, 9.063], [1.776, 4.32, 9.885], [6.449, 1.018, 0.06], [7.81, 4.279, 2.782], [0.579, 9.859, 6.44], [3.138, 7.0, 2.864], [7.315, 6.35, 0.866], [8.689, 6.017, 9.043], [8.982, 1.603, 3.66], [0.67, 1.613, 10.673], [0.936, 0.809, 2.56], [0.74, 5.957, 1.408], [10.215, 2.849, 6.323], [4.807, 4.622, 3.029], [9.111, 10.837, 10.58], [3.583, 7.942, 0.06]]}}, "run_times": ["melt and quench on the learned potential PET-MAD-S 1.6 (with VASP's single points, to correct its pressure), 6 runs (99 to 102 atoms): 3,726 to 8,133 s each on 4 vCPUs (AMD EPYC, Intel Xeon).", "r²SCAN+rVV10 relaxation in VASP, 6 runs (99 to 102 atoms): 188 to 736 s each on 16 vCPUs (AMD EPYC, Intel Xeon).", "r²SCAN response to a field in VASP, 4 runs (99 to 102 atoms): 677 to 1,255 s each on 16 vCPUs (AMD EPYC, Intel Xeon).", "r²SCAN+rVV10 force constants in VASP, 4 runs (99 to 102 atoms): 472 to 837 s each on 16 vCPUs (AMD EPYC, Intel Xeon).", "r²SCAN+rVV10 elastic constants in VASP, 6 runs (99 to 102 atoms): 693 to 1,014 s each on 16 vCPUs (AMD EPYC, Intel Xeon).", "HSE06 levels in VASP, 4 runs (99 to 102 atoms): 113 to 251 s each on 16 vCPUs (AMD EPYC, Intel Xeon).", "r²SCAN optical spectrum in VASP, 4 runs (99 to 102 atoms): 373 to 736 s each on 16 vCPUs (AMD EPYC, Intel Xeon).", "r²SCAN response to a field in VASP (again, by damped steps, as the Born charges had missed their sum rule) (102 atoms): 2,191 s on 16 vCPUs (AMD EPYC)."]}